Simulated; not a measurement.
{"series": "Ru(CO)5*, on the clean faces of conductors", "what_changes": "the face", "about": "These values are gathered from the members' own records, and the series may have further members that aren't given here. A pair of members is compared in the methods that have both. The methods disagree on it if two put it in opposite orders, each by more than any stated margin, and it's otherwise too close to tell if one is within that margin. Signs are counted likewise. A percentage is null where the mean size is within the margin. Agreement between methods doesn't show that they're right.", "quantities": [{"quantity": "the energy of Ru(CO)5(g) → Ru(CO)5*, in eV", "methods_and_checks": ["Plane-wave PAW DFT. rev-vdW-DF2 made the structures and vibrations, from starts that learned potentials proposed, and r²SCAN+rVV10, optB88-vdW and RPBE are single points on those structures. optB88-vdW is close kin to rev-vdW-DF2, so their agreement shows little, and RPBE has no dispersion, so it binds large fragments too weakly. A star marks what is adsorbed. Each fragment is alone in its cell on a clean face, where a film that grows is crowded and rough. Energies are electronic, with no zero-point energy unless they say so. Against 9 binding energies of H, O and small molecules on Ru, Rh and Ir, derived from measurements, the mean absolute error was 0.33 eV (29% of the mean size) in rev-vdW-DF2, 0.49 (43%) in r²SCAN+rVV10, 0.33 (29%) in optB88-vdW and 0.29 (25%) in RPBE. In rev-vdW-DF2, all of them were too strong. RPBE's error is mostly that of NH₃ and two alkanes, which it binds too weakly or not at all. In rev-vdW-DF2, 7 differences between them of over 0.2 eV (0.61 on average) were 25% off, and 100% had the right sign. So rev-vdW-DF2 missed our pass mark (0.2 eV and 25%, with differences under 50% off and 85% right in sign). Trends between faces are barely tested. No measured case had a halogen, a precursor or a large ligand, or was on Mo or a compound. In all 26 whole reactions that were checked against tabulated enthalpies (of metal halides, carbonyls and RuO₄), all four methods put the way from the gaseous precursor to the film too far uphill, by a mean 1.6 to 1.9 eV a molecule (47% to 57% of the mean size). Their spread doesn't show this error, and how it's shared among the steps is unknown."], "members": [{"member": "CsCl-type RuSi(110)", "rev-vdW-DF2": -2.03, "r²SCAN+rVV10": -2.21, "optB88-vdW": -2.01, "RPBE": -0.44}, {"member": "Ru(0001)", "note": "It has a ligand that touches its Ru only by another atom than the usual C, which is 2.73 Å away. It has a ligand that touches its Ru only by another atom than the usual C, which is 2.76 Å away. In DFT 2 of its 4 starts didn't stay whole, and the lowest of those became Ru(CO)3* + 2 CO*, so this minimum may be a high and short-lived one, whose energy is no guide to how strongly the face binds it.", "rev-vdW-DF2": -4.55, "r²SCAN+rVV10": -5.32, "optB88-vdW": -4.32, "RPBE": -2.15}, {"member": "RuAl(100)", "rev-vdW-DF2": -2.18, "r²SCAN+rVV10": -2.3, "optB88-vdW": -2.15, "RPBE": -0.41}, {"member": "RuAl(110)", "note": "It has a pose 0.69 eV lower in rev-vdW-DF2 that counts as broken, though its Ru–O distance is only 2.41 Å, so its energy depends on where a bond is taken to end. In DFT 3 of its 5 starts didn't stay whole, and the lowest of those became Ru(CO)3* + 2 CO*, so this minimum may be a high and short-lived one, whose energy is no guide to how strongly the face binds it.", "rev-vdW-DF2": -4.25, "r²SCAN+rVV10": -4.86, "optB88-vdW": -4.01, "RPBE": -2.15}], "agreement": {"margin": 0.05, "all methods but RPBE": {"on_each_member's_sign": {"agree": 4, "disagree": 0}, "on_each_pair's_order": {"agree": 6, "disagree": 0}}, "all methods": {"on_each_member's_sign": {"agree": 4, "disagree": 0}, "on_each_pair's_order": {"agree": 4, "disagree": 0, "too_close_to_tell": 2}}, "r²SCAN+rVV10 against rev-vdW-DF2": {"on_each_member's_sign": {"agree": 4, "disagree": 0}, "on_each_pair's_order": {"agree": 6, "disagree": 0}, "mean_difference": -0.42, "mean_absolute_difference_as_percent_of_the_mean_size": 12.9, "mean_absolute_difference_in_changes_between_members_as_percent_of_their_mean_size": 24.7}, "optB88-vdW against rev-vdW-DF2": {"on_each_member's_sign": {"agree": 4, "disagree": 0}, "on_each_pair's_order": {"agree": 6, "disagree": 0}, "mean_difference": 0.13, "mean_absolute_difference_as_percent_of_the_mean_size": 4.0, "mean_absolute_difference_in_changes_between_members_as_percent_of_their_mean_size": 8.9}, "RPBE against rev-vdW-DF2": {"on_each_member's_sign": {"agree": 4, "disagree": 0}, "on_each_pair's_order": {"agree": 4, "disagree": 0, "too_close_to_tell": 2}, "mean_difference": 1.97, "mean_absolute_difference_as_percent_of_the_mean_size": 60.4, "mean_absolute_difference_in_changes_between_members_as_percent_of_their_mean_size": 28.7}}}]}